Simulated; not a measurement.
{"formula": "MgTaPt6", "space_group": "P4/mmm", "property": "relaxed structure and formation energy", "method": {"name": "r²SCAN", "program": "our DFT code", "known_error": "On alloys and other crystals with few anions or none in our tests, it missed measured formation enthalpies by 0.05 eV per atom and volumes by 1.5% on average. Its competing phases and elements may have used one too. Put on one zero, their energies agreed within 0.13 meV per atom in nine of ten, but about one magnetic run in fifty ended in another state."}, "notes": ["A learned potential took the relaxation's first steps, and DFT finished it. No distortion of lower symmetry was looked for, except any that an order of spins or orbitals brings, so the crystal may be unstable against one.", "The values with spin–orbit coupling rest on a further run, with no atom moved. All the others leave it out. In our tests on six compounds, our DFT code and VASP differed by 0.01 eV per atom on average in the coupling's effect on the formation energy.", "The hull is built from a list of measured and predicted phases of these elements, in the same method. Most of those were relaxed by a learned potential and then loosely by DFT, which in a few left the potential's cell as it was.", "In our tests the cohesive energies of 22 transition metals missed by 0.4 eV per atom on average, and a compound carries its elements' errors in proportion.", "The states at the Fermi level are averaged over about 0.1 eV.", "A label such as Pt1 counts that element's sites, in the structure's order.", "The formation energy is relative to hcp Mg, bcc Ta and fcc Pt.", "Our list of phases has no other structure of this formula, so none was compared."], "structure": {"cell": {"a": 3.959, "c": 7.852}, "sites": [["Mg", "1a", 0, 0, 0], ["Ta", "1b", 0, 0, 0.5], ["Pt", "1c", 0.5, 0.5, 0], ["Pt", "1d", 0.5, 0.5, 0.5], ["Pt", "4i", 0, 0.5, 0.2551]], "relaxed_in": "r²SCAN", "before_relaxation": {"source": "a calculated one from the Alexandria database", "space_group": "P4/mmm", "cell": {"a": 3.988, "c": 7.922}, "sites": [["Mg", "1a", 0, 0, 0], ["Ta", "1b", 0, 0, 0.5], ["Pt", "1c", 0.5, 0.5, 0], ["Pt", "1d", 0.5, 0.5, 0.5], ["Pt", "4i", 0, 0.5, 0.2552]]}}, "values": {"formation_energy_eV_per_atom": -0.767, "energy_above_hull_meV_per_atom": 0, "cohesive_energy_eV_per_atom": 6.24, "band_gap_eV": 0.0, "states_at_fermi_level_per_eV_per_atom": 0.48, "unenhanced_sommerfeld_coefficient_mJ_per_K2_per_mol_of_atoms": 1.13, "density_g_per_cm3": 18.57, "volume_Å3_per_atom": 15.38, "magnetic_order": "none", "formation_energy_with_spin_orbit_eV_per_atom": -0.742, "band_gap_with_spin_orbit_eV": 0.0, "states_at_fermi_level_with_spin_orbit_per_eV_per_atom": 0.49, "dimensions_of_bonding": 3, "is_polar": false, "nearest_neighbours_Å": {"Pt–Pt": 2.76, "Ta–Pt": 2.76, "Mg–Pt": 2.8}, "neighbours": {"Mg": "12 Pt (4 at 2.80 and 8 at 2.82 Å) [cuboctahedron]", "Ta": "12 Pt (8 at 2.76 and 4 at 2.80 Å) [cuboctahedron]", "Pt1": "4 Mg at 2.80 Å and 8 Pt at 2.82 Å [cuboctahedron]", "Pt2": "8 Pt at 2.76 Å and 4 Ta at 2.80 Å [cuboctahedron]", "Pt3": "2 Ta at 2.76 Å, 8 Pt (2 at 2.76, 4 at 2.80 and 2 at 2.82 Å) and 2 Mg at 2.82 Å [cuboctahedron]"}, "shortest_distances_of_other_pairs_Å": {"Mg–Ta": 3.93, "Mg–Mg": 3.96, "Ta–Ta": 3.96}, "lowest_mixture_of_other_formulas": [{"formula": "Mg2TaPt9", "space_group": "P4/mmm", "share_of_atoms": 0.5, "formation_energy_eV_per_atom": -0.714, "structure_is_from": "Alexandria"}, {"formula": "MgTa2Pt9", "space_group": "P4/mmm", "share_of_atoms": 0.5, "formation_energy_eV_per_atom": -0.751, "structure_is_from": "Alexandria"}], "energy_above_that_mixture_meV_per_atom": -34}, "notes_on_the_results": {"notes": ["The relaxed crystal is itself among the listed phases, one from Alexandria.", "No lower state came from starting with parallel spins."]}, "run_times": {"relaxation_and_ground_state": ["The learned potential PET-MAD, first guess at the structure, which DFT may not use (8 atoms): 11 s on 4 vCPUs (AMD EPYC).", "Our DFT code, r²SCAN single point, 5 runs (8 atoms): from 7 s (294 k-points, light settings) to 13 s (294 k-points, spin-polarised, light settings) on 4 vCPUs (AMD EPYC), summing to 53 s.", "Our DFT code, r²SCAN relaxation (8 atoms, 294 k-points, 5 steps): 15 s on 4 vCPUs (AMD EPYC).", "Our DFT code, r²SCAN relaxation (8 atoms, 810 k-points, 4 steps): 11 s on 16 vCPUs (AMD EPYC).", "Our DFT code, r²SCAN single point with band energies (8 atoms, 384 k-points, bands at 186 k-points): 22 s on 4 vCPUs (AMD EPYC).", "Our DFT code, r²SCAN single point with density of states (8 atoms, 144 k-points, 1,152-point k-mesh for the density of states): 11 s on 4 vCPUs (AMD EPYC).", "Our DFT code, r²SCAN+SOC single point with density of states (8 atoms, 144 k-points, 1,152-point k-mesh for the density of states): 17 s on 16 vCPUs (AMD EPYC).", "Together these used 15 vCPU-minutes."]}}